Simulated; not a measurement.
{"formula": "BaTiN2", "space_group": "P4/nmm", "property": "band gap", "method": {"name": "HSE06, without phonons or spin–orbit coupling, but for the values that name the coupling", "program": "dft", "known_error": "In our tests on 150 semiconductors to which it gave 1 to 4 eV, HSE06 missed the measured gap by 0.3 eV on average, and was up to about 1 eV too narrow in ionic ones."}, "values": {"band_gap_eV": 1.74, "gap_type": "indirect", "valence_top_at": "M", "conduction_bottom_at": "Γ", "least_direct_gap_eV": 1.99, "least_direct_gap_at": "Z", "band_gap_with_spin_orbit_eV": 1.74}, "structure": {"origin_choice": 2, "cell": {"a": 3.985, "c": 8.04}, "sites": [["Ba", "2c", 0.25, 0.25, 0.3309], ["Ti", "2c", 0.25, 0.25, 0.9207], ["N", "2a", 0.75, 0.25, 0], ["N", "2c", 0.25, 0.25, 0.6953]], "relaxed_in": "r²SCAN", "starting_structure": "a calculated one, made by putting other elements into a structure from the Materials Project or the Crystallography Open Database and relaxing it with the learned potential PET-OMat"}, "ground_state": {"method": "r²SCAN", "program": "dft", "energy_above_hull_meV_per_atom": 0, "band_gap_eV": 1.0, "magnetic_order": "none"}, "notes_on_the_results": {"notes": ["Spin–orbit coupling doesn't change the gap in r²SCAN on this structure, and so is taken not to change HSE06's."]}, "run_times": {"this_property": ["HSE06 single point with band energies (8 atoms, 128 k-points, bands at 1 k-point): 23 s on 16 vCPUs (AMD EPYC).", "r²SCAN+SOC single point with band energies (8 atoms, 64 k-points, with a search for the band edges over many further k-points): 11 s on 16 vCPUs (AMD EPYC).", "Together these used 9.1 vCPU-minutes.", "Of these, the runs added for a study of the band edges with spin–orbit coupling (methods run: r²SCAN+SOC) used 2.9 vCPU-minutes.", "A calculation may also rest on runs that weren't added for it."]}}